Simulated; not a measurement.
{"formula": "Ti5NbFe4", "space_group": "P4/mmm", "property": "orbital make-up of the electronic states", "method": {"name": "r²SCAN, with Löwdin's projections of the states", "program": "our DFT code", "known_error": "In our tests on 61 crystals, our DFT code and VASP agreed within 0.05 eV on a centre and 1 point on a share nine times in ten, but another choice of orbitals often changes a share by 10 to 60% of itself, and typically moves a centre by 0.1 eV, or by 0.3 for an early metal's d and 0.7 for a metal's p."}, "notes": ["Our DFT code projects the states on free atoms' orbitals, made orthogonal by Löwdin's method, and our own script averages over energy, so counts and shares are approximate.", "A shell's centre is the mean energy of the middle 80% of its filled states, over all its element's atoms, and its marks are the means around their 10% and 90% points. Its count includes its share of the bonds, so a formally empty shell has one too.", "Energies are from the Fermi level, and states are counted down to −12 eV, or −17 for Ti 3d and Nb 4d. A shell may have gaps between its marks, so its centre is a mean and needn't be a level. Weight in a distant band can pull a mark far out, and the centre too.", "Densities of states are of both spins, and are converged to about 5%, except beside narrow peaks and in dips. Those at the Fermi level are averaged over about 0.1 eV, so beside a steep edge they take in its tail.", "The rest of the states lies in shells that aren't named, such as most elements' outer s, or in no orbital, as between the atoms. Most metals' empty p shells aren't projected on, so their neighbours' counts and shares take in part of that weight.", "The remaining notes are on the crystal's structure and ground state.", "r²SCAN puts the magnetic metals Cr, Fe and Co too low in energy beside many of their compounds, so one that has been made can seem unstable, most of all where that element is among its competing phases."], "structure": {"cell": {"a": 2.947, "c": 15.729}, "sites": [["Ti", "1a", 0, 0, 0], ["Ti", "2g", 0, 0, 0.1864], ["Ti", "2g", 0, 0, 0.3723], ["Nb", "1d", 0.5, 0.5, 0.5], ["Fe", "2h", 0.5, 0.5, 0.0935], ["Fe", "2h", 0.5, 0.5, 0.2809]], "relaxed_in": "r²SCAN", "starting_structure": "a calculated one from the Alexandria database"}, "values": {"filled_shells": {"Ti 3d": {"electrons_per_atom": 2.9, "centre_eV": -2.33, "lower_mark_eV": -3.8, "upper_mark_eV": -0.9}, "Nb 4d": {"electrons_per_atom": 4.5, "centre_eV": -1.87, "lower_mark_eV": -3.5, "upper_mark_eV": -0.6}, "Fe 3d": {"electrons_per_atom": 7.0, "centre_eV": -2.12, "lower_mark_eV": -3.4, "upper_mark_eV": -1.2}}, "states_at_the_fermi_level_per_eV_per_atom": 0.35, "mean_states_per_eV_per_atom_in_ranges_from_the_fermi_level": {"−1.5 to 0 eV": 0.89, "−0.3 to 0 eV": 0.3, "0 to 0.3 eV": 0.54, "0 to 1.5 eV": 1.43}, "shares_at_the_fermi_level_percent": {"Ti 3d": 49, "Fe 3d": 19, "Nb 4d": 15, "the rest": 17}, "states_at_the_fermi_level_per_eV_per_atom_of_its_element": {"Ti 3d": 0.35, "Nb 4d": 0.54, "Fe 3d": 0.17}}, "ground_state": {"method": "r²SCAN", "program": "our DFT code", "energy_above_hull_meV_per_atom": 22, "magnetic_order": "none"}, "notes_on_the_results": {"notes": ["Within 1.5 eV of the Fermi level the density of states, per eV and atom and averaged over about 0.1 eV, is highest (2.58) at the lower end of that range. Within 1.5 eV of the Fermi level it is lowest (0.28) at −0.10 eV."]}, "run_times": {"this_property": ["Our DFT code, r²SCAN single point with density of states (10 atoms, 432 k-points, 2,420-point k-mesh for the density of states): 21 s on 16 vCPUs (AMD EPYC)."]}}